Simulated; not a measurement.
{"formula": "MnSeO4", "space_group": "Cmcm", "property": "core-level binding energy in X-ray photoemission", "of": {"line": "O 1s"}, "method": {"name": "HSE06 without the valence electrons' spin–orbit coupling, with a core electron taken out of one atom in a supercell of 48 atoms, and the valence electrons relaxed (ΔSCF)", "program": "our DFT code", "known_error": "In our tests without moments, this calculation in HSE06 missed 25 measured lines of B to Ti by 0.45 eV on average, mostly on the low side."}, "notes": ["The spins were started in the crystal's antiferromagnetic order, but without its U.", "Counted from the valence band's top, an energy tells as much of that top as of the atom's charge, and a spectrum that is counted from the Fermi level would lie higher.", "The sites of O are numbered as the structure lists them, and a value without a site is the mean over its atoms.", "The energies are the calculation's own, with no measured line to set their scale. In the supercell, our DFT code's search for a lower state of the electrons was off. Satellites, vibrations and surfaces are left out.", "The remaining notes are on the crystal's structure and ground state.", "In our tests on oxides of divalent Mn or Ni, the gap in r²SCAN with a U was mostly too narrow, by up to 1.8 eV.", "r²SCAN+U can choose the wrong magnetic order, or give one to a crystal that really has none."], "values": {"binding_energy_from_the_valence_band_top_eV": 528.89, "binding_energy_from_the_valence_band_top_by_site_eV": {"O1": 528.81, "O2": 528.98}, "counted_from": "the valence band's top"}, "structure": {"cell": {"a": 5.565, "b": 8.361, "c": 6.816}, "sites": [["Mn", "4a", 0, 0, 0], ["Se", "4c", 0, 0.3539, 0.25], ["O", "8f", 0, 0.2485, 0.0489], ["O", "8g", 0.2436, 0.4706, 0.25]], "relaxed_in": "r²SCAN+U (U = 1.7 eV on Mn)", "starting_structure": "a calculated one from the Materials Project"}, "ground_state": {"method": "r²SCAN+U", "program": "our DFT code", "energy_above_hull_meV_per_atom": 60, "magnetic_order": "antiferromagnetic"}, "repeats": [{"of": "a core-hole calculation", "report": ["By VASP in HSE06, with a hole in the same supercell, the binding energies of O 1s are O1 528.78 eV and O2 528.96 eV. VASP gives no absolute energies, so one constant is added to its own, which makes the codes agree for a small cell of MgO. That constant, and any corrections for the k-points and the hole's images, aren't checked."], "run_times": {"this_calculation": ["Our DFT code, HSE06 ΔSCF core-level binding energy from a ground state and a spin-polarised core-hole run (16 atoms, 16 k-points): 17 s on 16 vCPUs (AMD EPYC)."]}}], "notes_on_the_results": {"notes": ["The same calculation in plain r²SCAN gives a mean of 530.70 eV. Part of that difference is the core's own, and alike in all of the element's crystals.", "The hole leaves the supercell charged. Our DFT code adds 0.70 eV for its periodic images, with the electrons' permittivity of 3.3 to 3.6 that it gives in PBEsol+U."]}, "run_times": {"this_property": ["Our DFT code, HSE06 single point (12 atoms, 36 k-points, spin-polarised): 22 s on 16 vCPUs (AMD EPYC).", "Our DFT code, PBEsol+U DFPT permittivity and Born charges with their ground state (12 atoms, 144 k-points, further k-points of its own for the field's response, spin-polarised): 41 s on 16 vCPUs (AMD EPYC).", "pydefect, image-charge correction: 1 s on 4 vCPUs (AMD EPYC).", "Our DFT code, HSE06 ΔSCF core-level binding energy from a ground state and a core-hole run, 2 runs (48 atoms, 9 k-points, spin-polarised): 14 to 53 min each on 16 vCPUs (AMD EPYC).", "Our DFT code, r²SCAN+U single point (12 atoms, 36 k-points, spin-polarised): 10 s on 4 vCPUs (AMD EPYC).", "Our DFT code, r²SCAN single point (12 atoms, 36 k-points, spin-polarised): 9 s on 4 vCPUs (AMD EPYC).", "Our DFT code, r²SCAN ΔSCF core-level binding energy from a ground state and a core-hole run, 2 runs (48 atoms, 9 k-points, spin-polarised): 66 to 76 s each on 16 vCPUs (AMD EPYC).", "Together these used 19 vCPU-hours."]}}